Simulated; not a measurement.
{"formula": "Ti4O7", "space_group": "P-1", "property": "relaxed structure and ground state", "method": {"name": "r²SCAN0", "program": "dft", "in_general": "The crystal is relaxed with density functional theory in a plane-wave PAW code, using r²SCAN0, a hybrid of r²SCAN with a quarter of exact exchange, with spin. DFT starts from a learned potential's guess (PET-MAD or PET-OMat) where that lies near the starting structure, and from the starting structure too where the guess goes far. A few collinear magnetic orders are tried wherever a moment survives, and the relaxation keeps the starting symmetry unless such an order lowers it. All this is at 0 K, for perfectly ordered crystals, without zero-point energy, spin–orbit coupling, a Hubbard U or long-range dispersion forces. Here r²SCAN relaxes each crystal first and searches its magnetic orders. r²SCAN0 then relaxes it again on a coarser k-mesh, and its energy is corrected to the usual mesh by the change that r²SCAN shows between the two. In HSE06, where we tested it, that leaves an error of about 2 meV per atom in an insulator, and up to 20 in a metal. Where both functionals give a crystal no moments and a gap of over 0.15 eV, and r²SCAN shows that the coarser mesh displaces its structure, that is corrected in the same way."}, "structure": {"cell": {"a": 5.633, "b": 6.925, "c": 7.08, "alpha": 63.46, "beta": 71.34, "gamma": 75.84}, "sites": [["Ti", "2i", 0.1847, 0.1021, 0.2558], ["Ti", "2i", 0.1943, 0.1032, 0.7548], ["Ti", "2i", 0.2809, 0.6296, 0.5933], ["Ti", "2i", 0.2859, 0.6317, 0.0915], ["O", "2i", 0.0186, 0.1678, 0.5304], ["O", "2i", 0.0875, 0.3801, 0.761], ["O", "2i", 0.1759, 0.7815, 0.7975], ["O", "2i", 0.2075, 0.9481, 0.0554], ["O", "2i", 0.3602, 0.3445, 0.0837], ["O", "2i", 0.3985, 0.5317, 0.3469], ["O", "2i", 0.4764, 0.8878, 0.3724]], "relaxed_in": "r²SCAN0", "starting_structure": "a measured one from the Crystallography Open Database", "before_relaxation": {"space_group": "P-1", "cell": {"a": 5.594, "b": 6.913, "c": 7.13, "alpha": 64.09, "beta": 70.98, "gamma": 75.32}, "sites": [["Ti", "2i", 0.1813, 0.0987, 0.2582], ["Ti", "2i", 0.1875, 0.1005, 0.7573], ["Ti", "2i", 0.2826, 0.6281, 0.5915], ["Ti", "2i", 0.2828, 0.6319, 0.0892], ["O", "2i", 0.0271, 0.1692, 0.5218], ["O", "2i", 0.0862, 0.3862, 0.7631], ["O", "2i", 0.1762, 0.7792, 0.8001], ["O", "2i", 0.2091, 0.9468, 0.0622], ["O", "2i", 0.3536, 0.3404, 0.083], ["O", "2i", 0.3915, 0.5318, 0.3456], ["O", "2i", 0.4602, 0.8956, 0.373]]}}, "values": {"volume_Å3_per_atom": 10.57, "density_g_per_cm3": 4.34, "formation_energy_eV_per_atom": -3.366, "band_gap_eV": 2.66, "least_direct_gap_eV": 2.77, "magnetic_order": "ferrimagnetic", "net_spin_moment_μB_per_formula_unit": 1.0, "largest_atomic_spin_moment_μB": 0.69}, "measured": ["Measured at an unlisted temperature: a = 5.594 Å, b = 6.913 Å, c = 7.130 Å, α = 64.09°, β = 70.98° and γ = 75.32° (Hodeau and Marezio, Journal of Solid State Chemistry, 1979; COD 1008049). The relaxed volume is the same. In the measured cell, the relaxed fractional coordinates put every atom within 0.10 Å of its measured place."], "notes_on_the_results": {"notes": ["Relaxed Ti₄O₇: space group P-1, 22 atoms in the primitive cell, 10.57 Å³ per atom, 4.34 g/cm³", "Neighbours: Ti1 has 6 O at 1.87 to 2.12 Å [TiO₆ octahedron, uneven bonds, angles 77 to 107°]. Ti2, Ti3 and Ti4 have 6 O at 1.79 to 2.25 Å [TiO₆ octahedron, uneven bonds, angles 74 to 108°]. O1, O3 and O4 have 4 Ti at 1.93 to 2.25 Å. O2, O5 and O6 have 3 Ti at 1.87 to 2.03 Å. O7 has 3 Ti (1 at 1.79, 1 at 2.04 and 1 at 2.05 Å). The shortest Ti–Ti distance is 2.88 Å.", "Formation energy: −3.366 eV per atom, from ω-Ti (space group P6/mmm, ferrimagnetic in the lowest state that our search found in r²SCAN0, unlike the real metal; r²SCAN0 puts this form 99 meV per atom lower than hcp Ti) and O₂ molecules.", "Magnetism: ferrimagnetic, with a net moment of 1.00 μB per formula unit (μ₀M = 0.100 T). Spins are opposed in all of the Ti1–Ti3 pairs at 3.01 Å and in none at 3.11 Å. The moments within atomic spheres, whose radii are about 0.4 of each atom's shortest bond and so grow with it, are Ti1 ±0.63; Ti3 0.69 and 0.03; Ti4 0.67 and 0.02 μB. r²SCAN's lowest order has no gap, so the orders were also searched in r²SCAN with a U, and its best with opposed spins was then relaxed in r²SCAN0, as were parallel spins. In r²SCAN0 it lies 11.0 meV per magnetic atom below them. In r²SCAN itself, the best order with opposed spins lies 4.2 meV per magnetic atom below parallel spins.", "This order shifts atoms by up to 0.10 Å, which is averaged out in the structure above. Before that averaging, half of Ti3 has 6 O at 2.00 to 2.10 Å and half has 6 O at 1.84 to 2.06 Å; half of Ti4 has 6 O at 1.96 to 2.08 Å and half has 6 O at 1.81 to 2.16 Å; half of Ti1 has 6 O at 1.87 to 2.13 Å and half has 6 O at 1.88 to 2.11 Å.", "r²SCAN had relaxed the crystal to 10.55 Å³ per atom.", "The first relaxation, in r²SCAN, ended with no gap, so r²SCAN0 was also started from the starting structure. That start ended 6 meV per atom lower. The second one's result is given.", "Band gap (r²SCAN0): 2.66 eV, from the top of the valence bands at the zone-boundary point k = (0, 0.5, 0) in the majority spin to the bottom of the conduction bands at a point near k = (0.25, 0.67, 0.33) in the other. The least direct gap within one spin is 2.77 eV, at the zone-boundary point k = (0, 0.5, 0). On this structure r²SCAN's gap is 0.12 eV, from a point near k = (−0.3, 0.17, 0.32) to a point near k = (0.37, 0.03, −0.06), and its least direct gap within one spin is 0.16 eV. Here k is in the reciprocal axes of the conventional cell."]}, "run_times": {"this_calculation": ["The learned potential PET-MAD, first guess at the structure, which DFT may not use (22 atoms): 12 s on 4 vCPUs (AMD EPYC).", "r²SCAN single point, 112 runs: from 5 s (22 atoms, 96 k-points, light settings) to 26 min (44 atoms, 216 k-points, spin-polarised) on 16 vCPUs, summing to 3.0 h.", "r²SCAN single point, 6 runs (22 atoms, 24 k-points, spin-polarised): 50 s to 1.8 min each on 4 vCPUs, summing to 7.6 min.", "r²SCAN relaxation, 4 runs (spin-polarised): from 2.7 min (22 atoms, 175 k-points, 2 steps) to 7.5 min (22 atoms, 175 k-points, 13 steps) on 16 vCPUs, summing to 22 min.", "r²SCAN+U single point, 107 runs: from 5 s (22 atoms, 64 k-points, light settings) to 9.2 min (44 atoms, 30 k-points, spin-polarised, light settings) on 16 vCPUs, summing to 3.6 h.", "r²SCAN+U single point, 2 runs (22 atoms, 24 k-points, spin-polarised, light settings): 19 to 46 s each on 4 vCPUs (AMD EPYC).", "r²SCAN+U search for the lowest filling of the orbitals, 3 runs (22 atoms, 12 k-points, spin-polarised, light settings): 29 s to 6.5 min each on 4 vCPUs, summing to 9.7 min.", "r²SCAN+U search for the lowest filling of the orbitals (22 atoms, 12 k-points, spin-polarised, light settings): 48 s on 16 vCPUs (AMD EPYC).", "r²SCAN0 single point, 13 runs (spin-polarised): from 7.6 min (22 atoms, 24 k-points) to 93 min (44 atoms, 12 k-points) on 16 vCPUs, summing to 7.3 h.", "PBEsol+U single point, 12 runs (spin-polarised): from 12 s (22 atoms, 12 k-points) to 84 s (44 atoms, 6 k-points) on 4 vCPUs, summing to 9.1 min.", "PBEsol+U search for the lowest filling of the orbitals, 6 runs (spin-polarised, light settings): from 58 s (22 atoms, 12 k-points) to 14 min (44 atoms, 6 k-points) on 4 vCPUs, summing to 37 min.", "r²SCAN0 relaxation, 6 runs (spin-polarised): from 75 min (22 atoms, 24 k-points, 13 steps) to 4.1 h (44 atoms, 12 k-points, 12 steps) on 16 vCPUs, summing to 13 h.", "r²SCAN single point with band energies, 3 runs (22 atoms, 441 k-points, spin-polarised): from 4.3 min (bands at 60 k-points) to 9.7 min (bands at 318 k-points) on 16 vCPUs, summing to 21 min.", "r²SCAN0 single point with band energies (22 atoms, 36 k-points, bands at 9 k-points, spin-polarised): 11 min on 16 vCPUs (Intel Xeon).", "Together these used 452 vCPU-hours."]}}